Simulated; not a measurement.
{"formula": "Bi2NiAlO6", "space_group": "R3", "property": "lattice thermal conductivity", "of": {"temperature_K": 600}, "method": {"name": "the phonons' Boltzmann equation with three-phonon, four-phonon and isotope scattering but none by spins, and wave-like tunnelling between branches, on forces from r²SCAN+U", "program": "The DFT code, phono3py 4.13 and FourPhonon 1.3, with our own scripts for the force constants", "known_error": "In our test of r²SCAN near 300 K on 7 crystals with such strongly damped phonons, it was typically a factor of 1.4 from the measured value, and mostly too low. None of those was a metal or a magnet, or held hydrogen."}, "notes": ["The crystal is taken as perfectly ordered, and any mixing of its elements on one kind of site, as in a solid solution, would usually lower the conductivity, and greatly if their masses differ widely.", "The conductivity is a mean over directions, for the perfect lattice as it is at 0 K, whether or not that survives to this temperature.", "The strongest bonds set the cubic forces' share, which says little of a loosely held atom.", "The carriers' medians are weighted by the heat that each mode carries, and that of the free path needn't be the product of the other two. These medians follow whichever modes still carry the heat, so more scattering can raise them.", "Branches are counted from the lowest at each wavevector.", "The phonons' mesh has 1,089 wavevectors, and a listed mode's share of the heat is that of all its equivalent wavevectors together. The modes nearest Γ also stand for the longer waves that the mesh misses, so their shares, and those of the lowest frequencies, depend on the mesh.", "Tunnelling between branches is in the conductivity, and is left out of the shares of the heat and of the medians.", "An element's sites are numbered in the order in which the structure lists them.", "The heat capacity and the diffusivity too are the vibrations' alone.", "Wavevectors q are in the reciprocal axes of the conventional cell.", "The vibrations are calculated without spin–orbit coupling, which can shift them with such heavy atoms.", "The remaining notes are on the crystal's structure and ground state.", "In our tests on oxides of divalent Mn or Ni, the gap in r²SCAN with a U was mostly too narrow, by up to 1.8 eV.", "r²SCAN+U can choose the wrong magnetic order, or give one to a crystal that really has none."], "caution": "Some of these results are doubtful; see the notes after them.", "structure": {"cell": {"a": 5.437, "c": 13.772}, "sites": [["Bi", "3a", 0, 0, 0], ["Bi", "3a", 0, 0, 0.5083], ["Al", "3a", 0, 0, 0.2238], ["Ni", "3a", 0, 0, 0.7253], ["O", "9b", 0.0991, 0.3367, 0.2909], ["O", "9b", 0.0914, 0.7271, 0.797]], "relaxed_in": "r²SCAN+U (U = 2.4 eV on Ni)", "starting_structure": "a guess, made by putting other elements into a known structure and scaling its cell"}, "values": {"conductivity_W_per_m_K": 2.2, "conductivity_by_axis_W_per_m_K": {"a": 2.3, "b": 2.3, "c": 2.0}, "isotopically_pure_conductivity_W_per_m_K": 2.2, "conductivity_in_100_nm_grains_W_per_m_K": 1.8, "conductivity_by_axis_within_one_100_nm_grain_W_per_m_K": {"a": 1.9, "b": 1.9, "c": 1.6}, "frequency_below_which_heat_is_carried_in_100_nm_grains_cm-1": {"50%": 51, "90%": 223}, "percent_of_heat_by_the_lowest_three_branches_in_100_nm_grains": 80, "lattice_thermal_diffusivity_mm2_per_s": 0.66, "isochoric_heat_capacity_MJ_per_m3_K": 3.32, "heat_carriers": {"median_free_path_nm": 23, "median_speed_km_per_s": 2.5, "median_lifetime_ps": 8.1, "percent_of_heat_capacity_that_carries_half_the_heat": 0.39}, "frequency_below_which_heat_is_carried_cm-1": {"50%": 48, "90%": 179}, "percent_of_heat_by_frequency_cm-1": {"0 to 50": 57, "50 to 100": 29, "100 to 150": 3, "150 to 200": 2, "200 to 250": 2, "250 to 300": 2, "over 300": 4}, "percent_of_heat_by_branch": {"1": 28, "2": 30, "3": 27, "4": 2, "5": 1, "6": 3, "7 to 30": 10}, "modes_that_carry_the_most_heat": [{"branch": 3, "at": "q = (1/11, 0, 0)", "equivalent_wavevectors": 6, "frequency_cm-1": 35, "speed_km_per_s": 5.2, "lifetime_ps": 18, "percent_of_heat": 8.7}, {"branch": 2, "at": "q = (1/11, 0, 0)", "equivalent_wavevectors": 6, "frequency_cm-1": 19, "speed_km_per_s": 2.8, "lifetime_ps": 32, "percent_of_heat": 4.6}, {"branch": 1, "at": "q = (1/11, 0, 0)", "equivalent_wavevectors": 6, "frequency_cm-1": 17, "speed_km_per_s": 2.8, "lifetime_ps": 33, "percent_of_heat": 4.5}, {"branch": 1, "at": "q = (0, 1/11, 1/3)", "equivalent_wavevectors": 6, "frequency_cm-1": 29, "speed_km_per_s": 2.6, "lifetime_ps": 24, "percent_of_heat": 3.1}, {"branch": 3, "at": "q = (1/11, 0, 1/3)", "equivalent_wavevectors": 6, "frequency_cm-1": 49, "speed_km_per_s": 4.2, "lifetime_ps": 8.9, "percent_of_heat": 3.1}, {"branch": 2, "at": "q = (0, 1/11, 1/3)", "equivalent_wavevectors": 6, "frequency_cm-1": 30, "speed_km_per_s": 2.7, "lifetime_ps": 18, "percent_of_heat": 2.6}, {"branch": 3, "at": "q = (0, 0, 1/3)", "equivalent_wavevectors": 2, "frequency_cm-1": 35, "speed_km_per_s": 4.0, "lifetime_ps": 18, "percent_of_heat": 2.6}, {"branch": 3, "at": "q = (0, 1/11, 1/3)", "equivalent_wavevectors": 6, "frequency_cm-1": 48, "speed_km_per_s": 4.2, "lifetime_ps": 7.2, "percent_of_heat": 2.5}], "heat_capacity_weighted_anharmonic_linewidth_percent_of_frequency": 6.7, "cubic_forces_at_classical_thermal_displacements_percent_of_harmonic": 22, "four_phonon_percent_of_heat_carrying_phonons_scattering": 11, "tunnelling_percent_of_conductivity": 25}, "ground_state": {"method": "r²SCAN+U", "program": "dft", "energy_above_hull_meV_per_atom": 89, "magnetic_order": "antiferromagnetic", "kind_of_order_is_decided_in_this_method": false}, "notes_on_the_results": {"notes": ["The force constants were fitted to the forces in 70 randomly displaced supercells, without the long-range forces of Born charges, which couldn't be calculated.", "The forces are those of the antiferromagnetic state that was calculated, at 0 K. Its spins or orbitals then have less symmetry than the crystal, so the fit averages the force constants over their domains, and misses the harmonic forces by 4.2%. Heat that the spins carry is left out, and so is their scattering of phonons. That scattering would lower the lattice's part, above all where the spins are disordered. In our test at 300 K, MnF₂, MnO and MnTe, and NiO and Fe₂O₃ with a U, came out at 0.7 to 1.4 times their measured conductivities, but Cr₂O₃ at 3.4 times.", "The conductivity would be 10% higher without four-phonon scattering, and unchanged in the relaxation-time approximation.", "Our own correction for the longest sound waves, which phono3py's mesh samples poorly, gives 12% of the conductivity.", "The grains' walls are taken to scatter every phonon. The conductivity in grains includes 0.54 W/(m K) of tunnelling, which was calculated again with the walls' scattering added to the modes' widths. The values by axis within one grain include tunnelling.", "Tunnelling isn't calculated again for the mean values without four-phonon scattering and with one isotope of each element, but is held at 0.54 W/(m K).", "By the fitted force constants, the lowest optical mode at Γ is 103 cm⁻¹, moving the atoms mostly perpendicular to c, with 88% of its kinetic energy on Bi (57% on Bi1 and 31% on Bi2); and the lowest mode of the waves that double the cell, at q = (0, 1/2, 1), is 65 cm⁻¹, moving the atoms mostly perpendicular to c, with 96% of its kinetic energy on Bi (68% on Bi1 and 28% on Bi2). A mode can be low because its atoms are heavy, so these shares needn't show which atom is held most loosely.", "At 600 K its phonons are strongly damped. Heat then also shifts their frequencies, which is left out, and can change the value by a third or more.", "A separate calculation of its harmonic spectrum, by frozen waves, found no imaginary mode at its own wavevectors.", "The remaining notes are on the crystal's structure and ground state.", "The magnetic order is undecided, since the states that were compared may fill their orbitals differently."]}, "run_times": {"this_property": ["Drawing of randomly displaced supercells: 2 s on 4 vCPUs (AMD EPYC).", "r²SCAN+U single point, 74 runs (spin-polarised): from 48 s (60 atoms, 3×3×3 k-mesh) to 4.4 min (100 atoms, 30 k-points) on 16 vCPUs, summing to 2.6 h.", "PBEsol+U single point, 4 runs (20 atoms, spin-polarised): from 9 s (24 k-points, light settings) to 15 s (48 k-points) on 4 vCPUs (AMD EPYC), summing to 52 s.", "PBEsol+U single point (20 atoms, 432 k-points, spin-polarised): 58 s on 16 vCPUs (Intel Xeon).", "PBEsol+U search for the lowest filling of the orbitals, 2 runs (20 atoms, 12 k-points, spin-polarised, light settings): 7 s each on 4 vCPUs (AMD EPYC).", "PBEsol+U relaxation, 2 runs (20 atoms, spin-polarised): 28 s (96 k-points, 7 steps) and 31 s (196 k-points, 2 steps) on 16 vCPUs (AMD EPYC).", "PBEsol+U single point with band energies, 2 runs (20 atoms, 432 k-points, spin-polarised): 48 s (bands at 74 k-points) and 2.4 min (bands at 437 k-points) on 16 vCPUs (AMD EPYC).", "phono3py and FourPhonon, phonon Boltzmann transport with three-phonon scattering and randomly sampled four-phonon processes, after a fit of force constants to given forces (10 atoms, 1,089 three-phonon q-points): 5.6 min on 16 vCPUs (AMD EPYC).", "Together these used 45 vCPU-hours."]}}